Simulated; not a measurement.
{"formula": "Ti4CSb2", "space_group": "I4/mmm", "property": "relaxed structure and formation energy", "method": {"name": "r²SCAN", "program": "dft", "known_error": "On compounds other than oxides and halides in our tests, it missed measured formation enthalpies by 0.06 eV per atom and volumes by 1.6% on average. Its competing phases and elements may have used any of our builds. Put on one zero, their energies agreed within 0.13 meV per atom in nine of ten, but about one magnetic run in fifty ended in another state."}, "notes": ["A learned potential took the relaxation's first steps, and DFT finished it. No distortion of lower symmetry was looked for, except any that an order of spins or orbitals brings, so the crystal may be unstable against one.", "The values with spin–orbit coupling rest on a further run, with no atom moved and the spins started along c. All the others leave it out.", "The hull is built from a list of measured and predicted phases of these elements, in the same method. Most of those were relaxed by a learned potential and then loosely by DFT, which in a few left the potential's cell as it was.", "In our tests the cohesive energies of 22 transition metals missed by 0.4 eV per atom on average, and a compound carries its elements' errors in proportion.", "The states at the Fermi level are averaged over about 0.1 eV.", "A label such as Ti1 counts that element's sites, in the structure's order.", "The formation energy is relative to ω-Ti (lower in r²SCAN than its usual form), graphite and rhombohedral Sb.", "Our list of phases has no other structure of this formula, so none was compared.", "r²SCAN can give a metal moments that are too large, or that the real one lacks, and can choose the wrong order."], "structure": {"cell": {"a": 4.184, "c": 14.053}, "sites": [["Ti", "4c", 0, 0.5, 0], ["Ti", "4e", 0, 0, 0.1502], ["C", "2a", 0, 0, 0], ["Sb", "4e", 0, 0, 0.3535]], "relaxed_in": "r²SCAN", "before_relaxation": {"source": "a calculated one from the Alexandria database", "space_group": "I4/mmm", "cell": {"a": 4.162, "c": 14.153}, "sites": [["Ti", "4c", 0, 0.5, 0], ["Ti", "4e", 0, 0, 0.15], ["C", "2a", 0, 0, 0], ["Sb", "4e", 0, 0, 0.3513]]}}, "values": {"formation_energy_eV_per_atom": -0.664, "energy_above_hull_meV_per_atom": 54, "cohesive_energy_eV_per_atom": 5.16, "band_gap_eV": 0.0, "states_at_fermi_level_per_eV_per_atom": 0.77, "unenhanced_sommerfeld_coefficient_mJ_per_K2_per_mol_of_atoms": 1.81, "density_g_per_cm3": 6.03, "volume_Å3_per_atom": 17.58, "magnetic_order": "antiferromagnetic", "kind_of_order_is_decided_in_this_method": true, "net_moment_μB_per_formula_unit": 0.0, "formation_energy_with_spin_orbit_eV_per_atom": -0.664, "band_gap_with_spin_orbit_eV": 0.0, "states_at_fermi_level_with_spin_orbit_per_eV_per_atom": 0.76, "dimensions_of_bonding": 3, "is_polar": false, "nearest_neighbours_Å": {"Ti–C": 2.09, "Ti–Sb": 2.86}, "neighbours": {"Ti1": "2 C at 2.09 Å (180° apart), 4 Sb at 2.93 Å and 8 Ti (4 at 2.96 and 4 at 2.97 Å)", "Ti2": "1 C at 2.11 Å, 5 Sb (1 at 2.86 and 4 at 2.96 Å) and 4 Ti at 2.97 Å", "C": "6 Ti (4 at 2.09 and 2 at 2.11 Å) [CTi₆ octahedron]", "Sb": "9 Ti (1 at 2.86, 4 at 2.93 and 4 at 2.96 Å)"}, "lowest_mixture_of_other_formulas": [{"formula": "Ti10CSb6", "space_group": "P-31m", "share_of_atoms": 0.694, "formation_energy_eV_per_atom": -0.65, "structure_is_by_analogy": true}, {"formula": "Ti6C5", "space_group": "C2/m", "share_of_atoms": 0.225, "formation_energy_eV_per_atom": -0.984, "structure_is_from": "Alexandria"}, {"formula": "TiSb", "space_group": "P6_3/mmc", "share_of_atoms": 0.082, "formation_energy_eV_per_atom": -0.567, "structure_is_from": "the Materials Project"}], "energy_above_that_mixture_meV_per_atom": 54}, "run_times": {"relaxation_and_ground_state": ["The learned potential PET-MAD, first guess at the structure, which DFT may not use (7 atoms): 9 s on 4 vCPUs (Intel Xeon).", "r²SCAN single point, 12 runs: from 8 s (7 atoms, 288 k-points, light settings) to 50 s (7 atoms, 288 k-points, spin-polarised, light settings) on 4 vCPUs (Intel Xeon), summing to 4.4 min.", "r²SCAN single point, 2 runs (14 atoms, spin-polarised): 18 s (144 k-points, light settings) and 42 s (400 k-points) on 16 vCPUs (Intel Xeon).", "r²SCAN relaxation, 5 runs (spin-polarised): from 12 s (7 atoms, 400 k-points, 8 steps) to 32 s (14 atoms, 160 k-points, 5 steps) on 16 vCPUs (Intel Xeon), summing to 96 s.", "r²SCAN single point with band energies (14 atoms, 400 k-points, bands at 166 k-points, spin-polarised): 55 s on 16 vCPUs (Intel Xeon).", "r²SCAN single point with density of states (14 atoms, 72 k-points, 576-point k-mesh for the density of states, spin-polarised): 28 s on 16 vCPUs (Intel Xeon).", "r²SCAN+SOC single point with density of states (14 atoms, 72 k-points, 576-point k-mesh for the density of states): 38 s on 16 vCPUs (AMD EPYC).", "Together these used 92 vCPU-minutes."]}}